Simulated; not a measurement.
{"title": "Selective deposition: a molecule's loss from a full layer of SiMe₂(NMe₂)₂ [bis(dimethylamino)dimethylsilane] on Cu₂O(100) with 5.6 bridging OH per nm² (a model of copper's native oxide), by heat", "notation": "A star marks what is bound to the surface. Where an atom or a bond is called the face's, it may be the layer's.", "scope": "Only a few sorts of loss were searched, and “the by-product” is whatever leaves the layer. The molecule's going back as it came isn't among them. A step that takes a proton of the face's was tried only for a molecule with one nearby. No other isomer of what leaves was searched.", "series": [{"series": "Selective deposition: a molecule's loss from a layer of SiMe₂(NMe₂)₂ [bis(dimethylamino)dimethylsilane] on each surface, by heat", "what_changes": "the surface"}, {"series": "Selective deposition: a molecule's loss from a layer of each inhibitor on Cu₂O(100) with 5.6 bridging OH per nm² (a model of copper's native oxide), by heat", "what_changes": "the inhibitor"}], "method": {"slab": "The slab was cut from the bulk crystal, with 4 planes of Cu, and an H on each outer O of both sides, so that every Cu is Cu(I) with two bonds. The whole slab was relaxed, and its lower half then held. Three anneals of 1.5 ps from 550 K in r²SCAN+rVV10 found no lower form. It carries a layer of SiC₄H₁₂N from SiMe₂(NMe₂)₂, held by Si–O bonds, in place of some of the face's H (SiMe₂(NMe₂)₂ + H* → SiC₄H₁₂N* + C₂H₇N), with 2 in the cell, or 1.4 per nm². Learned potentials proposed that packing, and it's full by our own criterion. For each sort of loss up to three molecules were tried, from the half that the potential finds better held (or the nearest pairs, for a disulfide), and the easiest is given. A weaker one may go sooner, and the last ones later. For this record DFT relaxed all but the 56 held atoms of the slab's 154 (Cu₆₄Si₂C₈H₃₈N₂O₄₀), in a periodic cell of 11.96 by 11.96 Å at 90° (1.43 nm²) that is 27.5 Å high.", "dft": "Plane-wave PAW DFT, with a cutoff of 540 eV (around which the plane waves fade out), the Γ point alone, Gaussian smearing of 0.01 eV and a dipole correction. Each gas is one molecule in a box, at the same cutoff. Structures were converged on r²SCAN+rVV10's own forces, to 0.03 eV/Å unless a doubt says otherwise, by our optimiser, in which a learned potential only chooses the next point. Each energy is then a single point with a search for lower electronic states, magnetic ones included. The values in HSE06-D3(BJ), optB88-vdW and rev-vdW-DF2 are such single points on r²SCAN+rVV10's structures, and not those methods' own minima or saddles. ωB97M-V was run only where r²SCAN+rVV10 gives the slab a gap of over 1.2 eV in all the states concerned.", "search_for_reactions": "The sorts of reaction were chosen by rule, from the molecule's groups and the face's sites. Each was searched with the potential PET-MAD (PET-MAD-S 1.6, learned from r²SCAN without spin), with D3(BJ) added, from many conformers at a few sites of each kind, by climbing from half-made bonds and by driving them. DFT followed the likeliest paths of the likeliest sorts, going by their tops and by how firmly their products are held. A product is its own path's, and a lower one may lie at another site. A saddle has a negative curvature in DFT, and was followed down on both sides. No barrier was searched for between the layer and a path's own start. A lower path, or another reaction altogether, may exist.", "states": "All of these are r²SCAN+rVV10's, unless a key names another method. An atom's number is its place in the cell, and a bonded neighbour is any atom within about 1.3 times the sum of the covalent radii, which at a saddle can be a mere contact. Energies count from the surface before the step, with any arriving gas far away. An imaginary wavenumber is from DFT's curvature along a direction that the optimiser's model gave, so its size is a lower limit. Atoms' moments are Hirshfeld's. A slab's gap and edges are those of the whole thin slab at its k-points, surface states and underside included, so they aren't the material's own. Where a molecule has no bound empty level, its LUMO is a state of its box. The dipole is the whole cell's, and is positive where its positive end is on top. Lists of vibrations hold the other atoms still, and so can give a smaller imaginary one. Positions are those of the molecule and the atoms that hold it, with the vacuum along +z."}, "known_errors": ["This method's transition states missed our check against measurements: r²SCAN+rVV10 put 18 of 19, mostly of small molecules on silicon and metals, lower against the gas than experiments do, and was off by 0.38 eV on average (76% of their mean size, or 3.7 decades in a rate at 250 °C), and rev-vdW-DF2 by 0.30 eV (59%). A second check judged r²SCAN+rVV10's mean errors by pass marks that we fixed beforehand. Its measurements are mostly of small molecules, and its desorptions mostly of weakly bound ones, near 200 K. The 55 free-energy barriers to desorption from metals were 22% off, mostly too high, which passes, but is no better than guessing one value for all (rev-vdW-DF2 was 30% off, mostly too low, and misses). Without Au and Ag r²SCAN+rVV10's error is 32%, which would miss. The 31 on bare oxides and graphite were 18% off, which passes (rev-vdW-DF2 was 29% off, and misses). The 20 prefactors of desorption were 1.5 decades off, mostly too high, which only just passes, but is no better than guessing one value for all. The 16 free-energy barriers to a first reaction on metals were 26% off, mostly too low, which misses (rev-vdW-DF2 was 26% off, mostly too low, and misses). The 14 free-energy barriers to a layer's decomposition on metals were 51% off, mostly too high, which misses, and is no better than guessing one value for all (rev-vdW-DF2 was 50% off, and misses). The worst was four times too high, in a perfect layer that left its fragments no free site, and 3 more layers gave no value. The 10 chances that a precursor reacts at a collision were 4.2 decades off, too high in 8, which misses, and is no better than guessing one value for all (rev-vdW-DF2 was 4.0 decades off, too high in 8, and misses). About half of those references are our estimates from the dose that saturates a face, whereas the calculation is for its best site. The 12 chances that H₂ or CH₄ reacts at a collision with a metal were 1.6 decades off, too high in 12, which passes (rev-vdW-DF2 was 1.0 decades off, too high in 10, and passes). The 43 full layers' densities were 27% off, which misses. On metals the outcome was right for 42 of 43 molecules that react on heating, and 18 of 27 that leave whole, which misses. Another 5 of its slowest cases hadn't ended. No rate was checked for a precursor of Mo, Ru or Hf, on a native oxide, or for any precursor on a layer.", "Outside the rates, energies are electronic ones, extrapolated to no smearing, with no zero-point, thermal or entropy terms and no spin–orbit coupling. They hold for this slab and coverage, and the slab's size wasn't varied for this case.", "The layer is one small, perfect patch, and its neighbours' rearranging adds noise to every energy. A molecule beside a gap, a step or an earlier loss may go much sooner. One that has made further bonds to the face or to its neighbours, which this layer leaves out, may go much later.", "These are calculated steps on ideal slabs, and no forecast of whether or where a film grows, even where the methods agree. A rule that we built on such steps called 22 of 50 published cases of selective deposition rightly (44%), where always saying “no selectivity” gets 25."], "doubts": ["A real native oxide is disordered, can have Cu(II) at its top, and has the metal beneath it. This slab has none of those, and no Cu that lacks a bond."], "reactions": [{"sort": "leaving with a proton of the face's", "equation": "C₄H₁₂NOSi* + H* → C₄H₁₃NOSi", "reacting_bonds": {"where_the_path's_search_began": "with the proton of an OH bonded to two Cu, for the first molecule that was tried", "bonds_to_form": ["H116–O102"], "bonds_to_break": ["O101–H116"], "bonds_free_to_break_or_stay": ["O102–Cu86", "O102–Cu94"]}, "outcome": "One saddle was found on the path.", "doubts": ["Some of these results are doubtful; see the notes after them."], "values": [{"quantity": "energy of the highest saddle, from the surface before it", "eV": {"r²SCAN+rVV10": 1.94, "HSE06-D3(BJ)": 2.63, "optB88-vdW": 2.07, "rev-vdW-DF2": 1.99}, "agreement": "The slab's 4 methods with dispersion agree on the sign, and span 0.69 eV, or 36% of r²SCAN+rVV10's value."}, {"quantity": "reaction energy with all the products on the surface, from the surface before it", "eV": {"r²SCAN+rVV10": 1.8, "HSE06-D3(BJ)": 2.49, "optB88-vdW": 1.93, "rev-vdW-DF2": 1.85}, "agreement": "The slab's 4 methods with dispersion agree on the sign, and span 0.69 eV, or 38% of r²SCAN+rVV10's value."}, {"quantity": "reaction energy with the by-product in the gas, from the surface before it", "eV": {"r²SCAN+rVV10": 3.55, "HSE06-D3(BJ)": 4.46, "optB88-vdW": 3.52, "rev-vdW-DF2": 3.21}, "agreement": "The slab's 4 methods with dispersion agree on the sign, and span 1.25 eV, or 35% of r²SCAN+rVV10's value."}, {"quantity": "desorption energy of the by-product, which includes the surface's relaxation afterwards, with no barrier searched for", "eV": {"r²SCAN+rVV10": 1.75, "HSE06-D3(BJ)": 1.97, "optB88-vdW": 1.6, "rev-vdW-DF2": 1.36}, "agreement": "The slab's 4 methods with dispersion agree on the sign, and span 0.61 eV, or 35% of r²SCAN+rVV10's value."}], "states": [{"state": "the path's start", "is": "a minimum", "energy_eV": 0.72, "lengths_Å": {"H116–O102": 1.79, "O101–H116": 0.99, "O102–Cu86": 3.25, "O102–Cu94": 1.91}, "other_bonds_since_the_reactants": "Cu86–N147 formed"}, {"state": "the saddle", "is": "a saddle", "energy_eV": 1.94, "lengths_Å": {"H116–O102": 0.97, "O101–H116": 3.37, "O102–Cu86": 3.16, "O102–Cu94": 2.07}, "angles_deg": {"O101–H116–O102": 83, "Cu86–O102–H116": 159, "Cu94–O102–H116": 108}, "imaginary_wavenumber_per_cm": 65, "bonded_neighbours_Å": {"Cu86": "O75 1.97, N147 2.11, Cu94 2.46, Cu70 2.62, Cu95 2.72", "Cu94": "O73 1.97, O102 2.07, Cu70 2.44, Cu86 2.46, Cu85 2.49, Cu62 2.62, Cu61 2.64", "O101": "Cu85 1.76, Cu93 1.77", "O102": "H116 0.97, Si137 1.66, Cu94 2.07", "H116": "O102 0.97"}, "bader_charges_e": {"Cu86": 0.47, "Cu94": 0.42, "O101": -1.08, "O102": -1.43, "H116": 0.62}, "gap_eV": {"r²SCAN+rVV10": 0.64, "HSE06-D3(BJ)": 1.5}, "dipole_e_Å": 0.49, "other_bonds_since_the_reactants": "Cu86–N147 formed"}, {"state": "the path's end", "is": "a minimum", "energy_eV": 1.8, "lengths_Å": {"H116–O102": 0.99, "O101–H116": 4.5, "O102–Cu86": 3.23, "O102–Cu94": 2.11}, "bonded_neighbours_Å": {"Cu86": "O75 1.98, N147 2.10, Cu94 2.43, Cu70 2.55, Cu62 2.81, Cu95 2.82", "Cu94": "O73 1.96, O102 2.11, Cu86 2.43, Cu85 2.49, Cu70 2.51, Cu61 2.66, Cu62 2.70", "O101": "Cu85 1.75, Cu93 1.77", "O102": "H116 0.99, Si137 1.65, Cu94 2.11", "H116": "O102 0.99"}, "bader_charges_e": {"Cu86": 0.48, "Cu94": 0.43, "O101": -1.07, "O102": -1.49, "H116": 0.66}, "gap_eV": {"r²SCAN+rVV10": 0.69, "HSE06-D3(BJ)": 1.57}, "dipole_e_Å": 0.49, "other_bonds_since_the_reactants": "Cu86–N147 formed"}, {"state": "the surface after the step", "is": "a minimum", "bonded_neighbours_Å": {"Cu86": "O75 1.92, Cu94 2.38, Cu70 2.49, Cu62 2.50, Cu95 2.70, Cu63 2.80", "Cu94": "O73 1.92, Cu86 2.38, Cu85 2.47, Cu70 2.47, Cu62 2.53, Cu61 2.70", "O101": "Cu85 1.75, Cu93 1.77"}, "bader_charges_e": {"Cu86": 0.26, "Cu94": 0.3, "O101": -1.02}, "moments_muB": {"cell": 0.0, "O101": -0.11}, "gap_eV": {"r²SCAN+rVV10": 0.19, "HSE06-D3(BJ)": 0.79}, "band_edges_from_the_vacuum_eV": {"r²SCAN+rVV10": {"highest_filled": -4.19, "lowest_empty": -4.0}, "HSE06-D3(BJ)": {"highest_filled": -4.74, "lowest_empty": -3.95}}, "dipole_e_Å": -0.07, "other_bonds_since_the_reactants": "Cu86–Cu94 formed"}, {"state": "the leaving gas", "is": "a molecule of SiC₄H₁₃NO", "lengths_Å": {"H116–O102": 0.96}, "bonded_neighbours_Å": {"O102": "H116 0.96, Si137 1.65", "H116": "O102 0.96"}, "bader_charges_e": {"O102": -1.43, "H116": 0.58}, "homo_lumo_gap_eV": {"r²SCAN+rVV10": 4.87, "HSE06-D3(BJ)": 5.25}}], "vibrations_at_its_top": {"method": "r²SCAN+rVV10, harmonic, with imaginary wavenumbers written as negative", "moving_atoms": "C4H13NO2Si", "zero_point_energy_less_the_reactants_eV": -0.02, "wavenumbers_per_cm": [3719, 3112, 3112, 3108, 3091, 3089, 3062, 3060, 3016, 3008, 2985, 2972, 2956, 1514, 1500, 1491, 1478, 1452, 1449, 1444, 1430, 1419, 1412, 1277, 1273, 1263, 1172, 1136, 1111, 1048, 938, 917, 887, 828, 807, 777, 734, 701, 692, 644, 615, 495, 447, 394, 365, 344, 324, 309, 277, 245, 227, 218, 185, 180, 165, 152, 142, 127, 124, 87, 82, 56, -78]}, "positions_Å": {"the saddle": "Cu61 -1.38 5.85 11.86; Cu62 1.34 8.91 12.09; Cu70 -1.47 9.03 11.86; O73 0.06 5.80 13.02; O75 0.04 11.69 13.09; Cu85 -2.90 7.55 13.71; Cu86 -0.40 10.03 14.04; Cu93 -2.95 4.66 13.79; Cu94 -0.41 7.63 13.56; Cu95 -3.05 10.62 13.84; O101 -2.88 6.14 14.77; O102 0.21 7.31 15.51; H116 0.37 6.36 15.62; Si137 -0.45 8.24 16.71; C138 -2.28 8.16 16.94; H139 -2.57 8.43 17.96; H140 -2.79 8.83 16.24; H141 -2.63 7.15 16.70; C142 0.44 7.84 18.29; H143 0.26 8.59 19.06; H144 1.52 7.76 18.14; H145 0.08 6.89 18.68; C146 -0.68 10.94 16.85; N147 -0.02 9.86 16.10; C148 1.44 10.09 16.18; H149 -0.46 11.91 16.37; H150 -1.75 10.78 16.89; H151 -0.30 11.00 17.88; H152 1.79 10.11 17.22; H153 1.69 11.05 15.73; H154 1.98 9.30 15.65", "the surface after the step": "Cu61 -1.36 5.91 11.91; Cu62 1.39 8.86 11.99; Cu63 -1.45 12.02 11.90; Cu70 -1.54 9.02 11.79; O73 0.11 5.97 13.06; O75 0.01 12.00 13.03; Cu85 -2.75 7.55 13.77; Cu86 -0.13 10.16 13.50; Cu93 -2.80 4.67 13.81; Cu94 -0.30 7.78 13.54; Cu95 -2.77 10.56 13.86; O101 -2.70 6.14 14.80"}, "notes_on_the_results": {"doubts": ["The path's start lies 0.72 eV above the surface before the step. No path up to it was converged, so a higher saddle may lie there.", "At the saddle none of the step's own bonds is clearly forming or breaking: each is either well beyond a bond's length or little changed by the unstable mode, in which H116 moves most. So it's either a very loose saddle or that of another motion on the way, such as a group's turning. Values that rest on it are this path's, and a better path may lie lower.", "The program warned of the electronic state or energy of the surface after the step (unconfirmed state)."]}}], "rates": {"about": "Rates are by transition-state theory, from each named method's energies on r²SCAN+rVV10's structures, with a value for each temperature. The spread is the range of the methods' logarithms. rev-vdW-DF2 and optB88-vdW are close kin, so their agreement shows little. Gases are ideal, with their translation, rigid rotation, symmetry number and spin. Calculated vibrations are r²SCAN+rVV10's harmonic ones, of the whole molecule and of the surface's light atoms that it engages. A small imaginary one counts as real, and any under 50 cm⁻¹ is raised to that. Every site is taken to cover 0.2 nm², to match the calculated one, to ignore its neighbours and to trap each molecule that strikes it while it's empty. Desorption follows from that by detailed balance. “At once” marks a constant over kT/h, about 10¹³ s⁻¹, where this theory fails and no spread is given. A reaction's rate is how fast an unreacted site is converted for good, if that were its only reaction. A layer's group that leaves as a molecule counts as lost only once it's in the gas. Tunnelling, other conformers and a weakly bound molecule's free gliding are left out, so the spread isn't the whole error. These are single steps on an ideal face, and not rates of growth.", "celsius": [150, 250, 350, 450], "reactions": [{"equation": "C₄H₁₂NOSi* + H* → C₄H₁₃NOSi", "vibrations": "calculated", "over_its_transition_state": {"log10_prefactor_per_second_at_250_C": 12.4, "arrhenius_activation_energy_eV_at_250_C": {"r²SCAN+rVV10": 1.94, "rev-vdW-DF2": 2.0, "optB88-vdW": 2.08, "HSE06-D3(BJ)": 2.63}, "log10_rate_constant_per_second": {"r²SCAN+rVV10": [-10.7, -6.3, -3.3, -1.1], "rev-vdW-DF2": [-11.4, -6.8, -3.7, -1.5], "optB88-vdW": [-12.3, -7.6, -4.4, -2.1], "HSE06-D3(BJ)": [-18.9, -12.9, -8.9, -5.9], "spread": [8.2, 6.6, 5.6, 4.8]}}, "log10_reverse_rate_constant_per_second": {"r²SCAN+rVV10": [11.0, 11.3, 11.6, 11.8], "rev-vdW-DF2": [10.9, 11.3, 11.5, 11.7], "optB88-vdW": [10.9, 11.3, 11.5, 11.7], "HSE06-D3(BJ)": [11.0, 11.3, 11.6, 11.7], "spread": [0.1, 0.0, 0.1, 0.1]}, "desorption_of_its_by_product": {"log10_prefactor_per_second_at_250_C": 19.7, "arrhenius_activation_energy_eV_at_250_C": {"r²SCAN+rVV10": 1.66, "rev-vdW-DF2": 1.27, "optB88-vdW": 1.51, "HSE06-D3(BJ)": 1.88}, "log10_rate_constant_per_second": {"r²SCAN+rVV10": [-0.1, 3.7, 6.3, 8.1], "rev-vdW-DF2": [4.6, 7.5, 9.5, 10.8], "optB88-vdW": [1.8, 5.2, 7.5, 9.2], "HSE06-D3(BJ)": [-2.7, 1.6, 4.5, 6.6], "spread": [7.3, 5.9, 5.0, 4.2]}}, "log10_rate_per_site_per_second": {"r²SCAN+rVV10": [-21.8, -13.9, -8.6, -4.8], "rev-vdW-DF2": [-17.7, -10.6, -5.8, -2.4], "optB88-vdW": [-21.5, -13.7, -8.4, -4.6], "HSE06-D3(BJ)": [-32.6, -22.6, -15.9, -11.1], "spread": [14.9, 12.0, 10.1, 8.7]}}]}, "run_times": ["r²SCAN+rVV10 relaxation, with the learned potential PET-MAD choosing the steps, 3 runs (134 to 154 atoms): 104 to 147 s each on 16 vCPUs (AMD EPYC).", "r²SCAN+rVV10 single point, with a search for lower electronic states, 7 runs (134 to 154 atoms): 176 to 727 s each on 16 vCPUs (AMD EPYC, Intel Xeon).", "search for the step's paths with the learned potential PET-MAD and D3(BJ) (154 atoms): 5,456 s on 32 vCPUs (AMD EPYC).", "r²SCAN+rVV10 search for saddles and their ends in the DFT code, with the learned potential PET-MAD choosing the steps (154 atoms): 3,530 s on 16 vCPUs (AMD EPYC).", "r²SCAN+rVV10 relaxation of a molecule in the DFT code, with the learned potential PET-MAD choosing the steps (20 atoms): 101 s on 8 vCPUs (Intel Xeon).", "r²SCAN+rVV10 single point of a molecule in the DFT code, with a search for lower electronic states (20 atoms): 75 s on 8 vCPUs (Intel Xeon).", "rev-vdW-DF2 single point of a molecule in the DFT code, with a search for lower electronic states (20 atoms): 30 s on 8 vCPUs (Intel Xeon).", "optB88-vdW single point of a molecule in the DFT code, with a search for lower electronic states (20 atoms): 61 s on 8 vCPUs (Intel Xeon).", "HSE06-D3(BJ) single point of a molecule in the DFT code, with a search for lower electronic states (20 atoms): 81 s on 8 vCPUs (Intel Xeon).", "rev-vdW-DF2 single point, with a search for lower electronic states (154 atoms): 74 s on 16 vCPUs (AMD EPYC).", "optB88-vdW single point, with a search for lower electronic states (154 atoms): 139 s on 16 vCPUs (AMD EPYC).", "HSE06-D3(BJ) single point, with a search for lower electronic states (154 atoms): 22 s on one H200.", "rev-vdW-DF2 single points on 3 structures in the DFT code, with a search for lower electronic states (154 atoms): 305 s on 16 vCPUs (AMD EPYC).", "optB88-vdW single points on 3 structures in the DFT code, with a search for lower electronic states (154 atoms): 310 s on 16 vCPUs (AMD EPYC).", "HSE06-D3(BJ) single points on 3 structures in the DFT code, with a search for lower electronic states (154 atoms): 88 s on one H200.", "r²SCAN+rVV10 force constants by finite differences in the DFT code, 9 runs (134 to 154 atoms): 444 to 2,479 s each on 16 vCPUs (AMD EPYC, Intel Xeon).", "r²SCAN+rVV10 force constants by finite differences in the DFT code (20 atoms): 1,269 s on 8 vCPUs (Intel Xeon)."]}